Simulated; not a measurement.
{"formula": "K2SrGeO4", "space_group": "I-4", "property": "refractive index and optical absorption", "method": {"name": "r²SCAN by independent particles, moved to HSE06's gap, without excitons, local fields, phonons or spin–orbit coupling", "program": "dft", "known_error": "In our tests on 54 crystals with direct gaps over 1.2 eV, it missed the refractive index measured below the gap by 3% on average, while Abbe numbers were about a quarter too high, and absorption near the edge was often only half the measured."}, "notes": ["The remaining notes are on the crystal's structure and ground state.", "The gap in r²SCAN is typically 20 to 30% too narrow, by our tests."], "values": {"refractive_index_at_long_wavelengths": 1.64, "electronic_permittivity": 2.67, "refractive_index_at_589_nm": 1.66, "refractive_index_at_589_nm_by_polarisation": {"across c": 1.66, "along c": 1.64}, "birefringence_at_long_wavelengths": 0.018, "birefringence_at_589_nm": 0.017, "abbe_number": 43, "onset_of_direct_absorption_at_1_per_μm_eV": 5.29, "onset_above_band_gap_eV": 0.57, "onset_of_direct_absorption_at_10_per_μm_eV": 5.85, "direct_absorption_at_589_nm_per_μm": 0, "efficiency_of_an_ideal_solar_cell_0.5_μm_thick_by_direct_absorption_percent": 0.0}, "structure": {"cell": {"a": 6.048, "c": 8.096}, "sites": [["K", "2a", 0, 0, 0], ["K", "2c", 0, 0.5, 0.25], ["Sr", "2b", 0, 0, 0.5], ["Ge", "2d", 0, 0.5, 0.75], ["O", "8g", 0.1591, 0.3089, 0.6345]], "relaxed_in": "r²SCAN", "starting_structure": "a calculated one from the Alexandria database"}, "ground_state": {"method": "r²SCAN", "program": "dft", "energy_above_hull_meV_per_atom": 58, "magnetic_order": "none"}, "notes_on_the_results": {"notes": ["Every transition is moved up by 1.01 eV, which makes the least direct gap 4.80 eV, as in HSE06. The band gap in HSE06 is 4.72 eV, and without phonons nothing is absorbed between the two.", "The transition across r²SCAN's least direct gap, at Γ, is weak: its Kane energy 2|p|²/m is 0.24 eV, as a mean over polarisations (0.37 across c and 0.00 along c). That is summed over the 2 transitions within about 0.03 eV of the lowest. The first transition at that point whose mean Kane energy is 1 eV or more lies 0.50 eV higher.", "Direct absorption that is under 1 per μm, but can still matter in a thick piece, begins at the least direct gap of 4.80 eV.", "Some polarisation reaches 1 per μm at 5.28 eV, and at 5.45 eV all of them do, a spread of 0.17 eV. By axis, it is first reached at 5.45 eV across c and 5.28 eV along c.", "Up to 12 eV, the mean ε₂, smoothed by 0.1 eV, has peaks of 3.2 at 8.3 eV and 2.7 at 10.6 eV.", "The onsets share the error of HSE06's gap. In our tests on crystals other than halides to which it gave 4 to 6 eV, HSE06 missed 14 measured band gaps by 0.4 eV on average, nearly always too narrow, and 28 edges of absorption by as much, either way."]}, "run_times": {"this_property": ["HSE06 single point with band energies (8 atoms, 45 k-points, bands at 5 k-points): 13 s on 16 vCPUs (Intel Xeon).", "r²SCAN single point with independent-particle optics (8 atoms, 5×5×5 k-mesh, 68 bands, k·p interpolation between the k-points): 34 s on 4 vCPUs (Intel Xeon).", "r²SCAN single point with independent-particle optics (8 atoms, 5×5×5 k-mesh, 1 k-point for the optics, 22 empty bands): 10 s on 4 vCPUs (Intel Xeon).", "Together these used 6.4 vCPU-minutes."]}}